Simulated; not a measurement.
{"formula": "CoPdO2", "space_group": "R-3m", "property": "optical response and colour of a metal", "method": {"name": "r²SCAN+U (U = 2.3 eV on Co)", "program": "dft", "known_error": "In our tests on 21 metals, its reflectance near 633 nm missed the measured one by 4 percentage points in the median, but by 19 to 28 in copper, TiN and AuAl₂, and in an earlier test by 38 in VN."}, "notes": ["The spectrum is that of independent particles, without local fields or spin–orbit coupling. The free electrons' damping isn't calculated, but taken as 0.1 eV. The transitions between bands are smeared by 0.1 eV, and their lifetimes, which would smooth peaks and dips, are left out.", "A reflectance is a flat surface's at normal incidence, and the colour is that of its mirror reflection in daylight. They and ε are means over polarisations. The film is free-standing and has that mean ε, and the sunlight is AM1.5G. The sphere is far smaller than the wavelength, and a value for a range is a mean over photon energy. The dip is the lowest clear local minimum from 390 to 750 nm, and its place is only rough.", "Correlation, which makes the electrons of a narrow d band heavier, is left out, so the real plasma energies are probably lower.", "The lowest plasmon is taken as the first energy at which ε₁ rises through zero with an ε₂ under 2, or under 5 if that zero is sharp. The strongest peak of energy loss can lie far higher. Over 8 eV ε₁ often grazes zero, so the plasmon can be many eV wide, and another zero could have counted. Its energy hasn't been tested against measurement."], "caution": "The crystal's structure or ground state is in some doubt; see the notes after the results.", "structure": {"cell": {"a": 2.829, "c": 17.763}, "sites": [["Co", "3a", 0, 0, 0], ["Pd", "3b", 0, 0, 0.5], ["O", "6c", 0, 0, 0.3877]], "relaxed_in": "r²SCAN+U (U = 2.3 eV on Co)", "starting_structure": "a calculated one from the Materials Project"}, "values": {"unscreened_plasma_energy_of_free_electrons_eV": 3.87, "least_unscreened_plasma_energy_over_polarisations_eV": 0.4, "polarisation_of_plasmon_and_onset": "across c", "lowest_plasmon_eV": 8.76, "interband_onset_eV": 0.73, "reflectance_percent": {"450 nm": 40, "550 nm": 33, "633 nm": 35, "650 nm": 36}, "permittivity_at_633_nm": {"ε1": 6.5, "ε2": 5.3}, "dip_in_reflectance": {"wavelength_nm": 520, "reflectance_percent": 32}, "interband_ε2": {"0.5 eV": 0.0, "0.75 eV": 0.91, "1 eV": 5.0, "1.25 eV": 3.9, "1.5 eV": 7.0, "2 eV": 5.0, "3 eV": 9.4, "5 eV": 6.3}, "colour_CIELAB": {"L*": 64, "a*": 4, "b*": -6, "C*": 7}, "sunlight_absorbed_by_an_opaque_piece_percent": 58, "daylight_through_a_10_nm_film_percent": 49, "width_of_hyperbolic_range_eV": 0.62, "absorption_of_a_small_sphere_in_water_um2_per_um3": {"400 to 700 nm": 15, "700 to 1350 nm": 9.0}, "mean_interband_ε2_from_800_to_2500_nm": 3.5}, "measured": ["The measured plasma energy is 0.285 eV, along c, at room temperature, from a fit to reflectance spectra, on a single crystal (Macis et al., arXiv:2503.02591, 2025).", "The measured plasma energy is 4.13 eV, in the basal plane, at 295 K, from the optical conductivity, on a single crystal (Homes et al., arXiv:1811.01026, 2018).", "Measured: plasma energy 4.09 eV (single crystal, in the basal plane, Drude fit to the optical conductivity)."], "ground_state": {"method": "r²SCAN+U", "program": "dft", "energy_above_hull_meV_per_atom": 0, "magnetic_order": "none"}, "notes_on_the_results": {"notes": ["The free electrons' plasma energy is 3.87 eV (4.7 across c and 0.4 along c). The plasmon is given for light polarised across c, where the crystal conducts best. That polarisation's ε₁ first rises through zero at 1.27 eV, but with an ε₂ of 7.1 that is too damped to count as a plasmon. The lowest zero that is sharp, or has little loss, is the plasmon at 8.76 eV.", "Up to 8 eV, the mean ε₂ of the transitions between bands has local peaks of 6.9 at 1.6 eV, 13 at 3.2 eV, 7.6 at 4.6 eV and 6.3 at 6.9 eV. For light polarised across c, the ε₂ of the transitions between bands first reaches 1 at 0.73 eV. A clear window, in which it stays under 1 just above the plasmon, is looked for only where the plasmon lies under 5 eV.", "At 633 nm, depending on the polarisation, it reflects 33% across c and 38% along c, a contrast of 4 points by the unrounded values.", "Between 0.5 and 5 eV, a small sphere of it in water absorbs with its most prominent peak at 2.88 eV, where its cross-section for each volume is 23 μm² per μm³ and ε is 1.2 + 6.7i for the polarisation that absorbs most. By 5 eV that cross-section has risen further, to 59. The sphere's plasmon needs ε₁ near −3.5 and a small ε₂.", "From 0.3 eV, the lowest energy that is looked at, to 0.92 eV the crystal is hyperbolic: ε₁ is negative for one polarisation and positive for another, and in both larger in size than ε₂. The loss matters least at 0.62 eV, where ε is −42 + 9.2i across c and 11 + 0.07i along c. Its upper end is set by the negative ε₁, where ε is −9.4 + 9.7i across c.", "The remaining notes are on the crystal's structure and ground state.", "The crystal comes out as a metal with its U, which suits insulators: a U favours moments, and an order of charges or orbitals that would open a gap can be missed."]}, "run_times": {"this_property": ["r²SCAN+U single point with independent-particle optics (4 atoms, 5,776 k-points, 25 empty bands): 20 min on 4 vCPUs (AMD EPYC)."]}}